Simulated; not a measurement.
{"formula": "Au2Zn3", "space_group": "P-3m1", "property": "electric field gradients and quadrupole couplings", "method": {"name": "r²SCAN", "program": "dft", "known_error": "These runs use's own PAW data, which differ from the ground state's."}, "notes": ["The gradients are for atoms at rest. Vzz is the tensor's principal value of largest size. A coupling is the size of eQVzz/h, for the isotope's tabulated quadrupole moment Q (Stone, IAEA, INDC(NDS)-0833, 2021). A site's number counts its element's sites in the structure's order.", "Spin–orbit coupling is left out, which can move the gradients at and beside Au. In our tests it moved some heavy elements' by next to nothing, and Bi's in Bi₂Se₃ by over half."], "caution": "Some of these results are doubtful; see the notes after them.", "structure": {"cell": {"a": 4.307, "c": 5.346}, "sites": [["Au", "2d", "1/3", "2/3", 0.1663], ["Zn", "1a", 0, 0, 0], ["Zn", "2d", "1/3", "2/3", 0.6429]], "relaxed_in": "r²SCAN", "starting_structure": "a calculated one from the Alexandria database"}, "values": {"sites": {"Au": {"Vzz_1e21_V_per_m2": -7.33, "asymmetry": 0.0, "Vzz_axis": "along c (towards a neighbouring Zn)", "isotope": "197Au", "quadrupole_coupling_size_MHz": 97.0, "highest_NQR_line_MHz": 48.5}, "Zn1": {"Vzz_1e21_V_per_m2": 6.78, "asymmetry": 0.0, "isotope": "67Zn", "quadrupole_coupling_size_MHz": 20.0, "highest_NQR_line_MHz": 6.0}, "Zn2": {"Vzz_1e21_V_per_m2": -4.42, "asymmetry": 0.0, "isotope": "67Zn", "quadrupole_coupling_size_MHz": 13.0, "highest_NQR_line_MHz": 3.91}}}, "ground_state": {"method": "r²SCAN", "program": "dft", "energy_above_hull_meV_per_atom": 0, "magnetic_order": "none"}, "notes_on_the_results": {"notes": ["At Au, a coarser mesh of k-points changes the gradient by 10%.", "By Löwdin's projections in the DFT code, Au's d orbitals hold 9.78 electrons, and dxy + dx²−y² − (dxz + dyz)/2 − dz² is +0.01, with z along the axis of Vzz. These counts move charge from anions to cations, so they compare only between sites with like neighbours, and to about 0.03 electron. A positive imbalance makes Vzz more positive, but uneven p orbitals, which aren't counted, often outweigh it.", "The gradient at Au is less sure than the known error says. Those of linear gold(I) were 11 to 38% too small, and those of square-planar gold(III) up to 1.9 mm/s off, most of all where the measured one is near zero.", "At Zn1 and Zn2, a coarser mesh of k-points may change the gradient by up to a quarter, or by 0.04 × 10²¹ V/m² where it is small."]}, "run_times": {"this_property": ["r²SCAN single point with electric field gradients (5 atoms, 5,445 k-points): 65 s on 4 vCPUs (Intel Xeon).", "r²SCAN single point with electric field gradients on a coarser k-mesh as a check (5 atoms, 2,304 k-points): 17 s on 4 vCPUs (Intel Xeon).", "r²SCAN single point (5 atoms, 1,152 k-points): 12 s on 4 vCPUs (AMD EPYC).", "Together these used 6.3 vCPU-minutes."]}}